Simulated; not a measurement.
{"formula": "SrSn2P2", "space_group": "R-3m", "property": "electric field gradients and quadrupole couplings", "method": {"name": "r²SCAN+rVV10", "program": "dft", "known_error": "In our tests on 74 crystals, 83 quadrupole couplings of various elements lay typically 10% from the measured ones, and within 25% four times in five, though small ones can be far off."}, "notes": ["The gradients are for atoms at rest. Vzz is the tensor's principal value of largest size. A coupling is the size of eQVzz/h, for the isotope's tabulated quadrupole moment Q (Stone, IAEA, INDC(NDS)-0833, 2021).", "Spin–orbit coupling is left out, which can move the gradients at and beside Sn. In our tests it moved some heavy elements' by next to nothing, and Bi's in Bi₂Se₃ by over half."], "caution": "Some of these results are doubtful; see the notes after them.", "values": {"sites": {"Sr": {"Vzz_1e21_V_per_m2": -0.19, "asymmetry": 0.0, "Vzz_axis": "along c", "isotope": "87Sr", "quadrupole_coupling_size_MHz": 1.41, "highest_NQR_line_MHz": 0.234}, "Sn": {"Vzz_1e21_V_per_m2": -7.81, "asymmetry": 0.0}, "P": {"Vzz_1e21_V_per_m2": -3.1, "asymmetry": 0.0}}}, "structure": {"cell": {"a": 4.112, "c": 26.363}, "sites": [["Sr", "3a", 0, 0, 0], ["Sn", "6c", 0, 0, 0.2104], ["P", "6c", 0, 0, 0.4069]], "relaxed_in": "r²SCAN+rVV10", "starting_structure": "a calculated one, made by putting other elements into a structure from the Materials Project or the Crystallography Open Database and relaxing it with the learned potential PET-OMat"}, "ground_state": {"method": "r²SCAN+rVV10", "program": "dft", "energy_above_hull_meV_per_atom": 0, "magnetic_order": "none"}, "notes_on_the_results": {"notes": ["At Sn and P, a coarser mesh of k-points may change the gradient by up to a quarter, or by 0.04 × 10²¹ V/m² where it is small.", "The remaining notes are on the crystal's structure and ground state.", "The ground state's bands, in r²SCAN+rVV10, touch or overlap only slightly, and that functional can close a real gap."]}, "run_times": {"this_property": ["r²SCAN+rVV10 single point with electric field gradients, 2 runs (5 atoms): 4 s (1,728 k-points) and 12 s (3,200 k-points) on 16 vCPUs (AMD EPYC)."]}}